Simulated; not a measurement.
{"formula": "C6H4N3NaO3S", "space_group": "P2_1/c", "property": "Bader charges", "method": {"name": "r²SCAN+rVV10, with Bader's analysis of the density", "program": "our DFT code", "known_error": "In our tests on over 100 crystals, our DFT code's and VASP's mean charges of an element differed by 0.01 e in the median, and by about 0.3 e at most, in perchlorates, where our DFT code's match a calculation with all the electrons."}, "notes": ["Sites are numbered by element in the order of the structure's list, and are given only where an element's atoms differ by 0.05 e or more.", "A Bader charge is not an oxidation state: in a salt it's usually smaller, and in an alloy it also counts how the atoms share the space.", "Our own script averages the atoms' charges, and gives any maximum of the density on a bond between two like atoms of a non-metal or metalloid to those atoms.", "The remaining notes are on the crystal's structure and ground state.", "The gap in r²SCAN+rVV10 is typically 20 to 30% too narrow, by our tests."], "values": {"mean_charges_e": {"Na": 0.9, "C": 0.02, "O": -1.44, "N": -0.16, "H": 0.1, "S": 3.39}, "charges_of_unlike_sites_e": {"C1": -0.19, "C2": -0.01, "C3": -0.01, "C4": -0.02, "C5": -0.01, "C6": 0.36, "N1": -0.45, "N2": -0.16, "N3": 0.12, "H1": 0.14, "H2": 0.1, "H3": 0.07, "H4": 0.08}, "mean_basin_volumes_Å3": {"Na": 7.9, "C": 11.6, "O": 17.1, "N": 15.3, "H": 6.6, "S": 5.1}}, "structure": {"cell": {"a": 17.652, "b": 8.207, "c": 5.813, "beta": 92.23}, "sites": [["Na", "4e", 0.0185, 0.1866, 0.1328], ["C", "4e", 0.1957, 0.5036, 0.2415], ["C", "4e", 0.2117, 0.586, 0.4475], ["C", "4e", 0.2521, 0.0822, 0.6322], ["C", "4e", 0.2847, 0.5842, 0.5437], ["C", "4e", 0.3253, 0.0851, 0.7291], ["C", "4e", 0.3415, 0.0018, 0.9347], ["O", "4e", 0.0539, 0.0558, 0.8113], ["O", "4e", 0.0804, 0.672, 0.0696], ["O", "4e", 0.1005, 0.1067, 0.4308], ["N", "4e", 0.4166, 0.0126, 0.0247], ["N", "4e", 0.4336, 0.5685, 0.6971], ["N", "4e", 0.4567, 0.6371, 0.8533], ["H", "4e", 0.1673, 0.651, 0.5323], ["H", "4e", 0.2385, 0.1472, 0.4738], ["H", "4e", 0.297, 0.6482, 0.7043], ["H", "4e", 0.3701, 0.1518, 0.6483], ["S", "4e", 0.1015, 0.5042, 0.1267]], "relaxed_in": "r²SCAN+rVV10", "starting_structure": "a measured one from the Crystallography Open Database"}, "ground_state": {"method": "r²SCAN+rVV10", "program": "our DFT code", "energy_above_hull_meV_per_atom": 307, "magnetic_order": "none"}, "run_times": {"this_property": ["Our DFT code, r²SCAN+rVV10 single point with Bader charges (72 atoms, 56 k-points): 57 s on 16 vCPUs (AMD EPYC)."]}}